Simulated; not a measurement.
{"formula": "Nb5Pd2", "space_group": "I4/mmm", "property": "optical response and colour of a metal", "method": {"name": "r²SCAN", "program": "dft", "known_error": "In our tests on 21 metals, its reflectance near 633 nm missed the measured one by 4 percentage points in the median, but by 19 to 28 in copper, TiN and AuAl₂, and in an earlier test by 38 in VN."}, "notes": ["The spectrum is that of independent particles, without local fields or spin–orbit coupling. The free electrons' damping isn't calculated, but taken as 0.1 eV. The transitions between bands are smeared by 0.1 eV, and their lifetimes, which would smooth peaks and dips, are left out.", "A reflectance is a flat surface's at normal incidence, and the colour is that of its mirror reflection in daylight. They and ε are means over polarisations. The film is free-standing and has that mean ε, and the sunlight is AM1.5G. The sphere is far smaller than the wavelength, and a value for a range is a mean over photon energy.", "The lowest plasmon is taken as the first energy at which ε₁ rises through zero with an ε₂ under 2, or under 5 if that zero is sharp. The strongest peak of energy loss can lie far higher. Over 8 eV ε₁ often grazes zero, so the plasmon can be many eV wide, and another zero could have counted. Its energy hasn't been tested against measurement."], "structure": {"cell": {"a": 3.3, "c": 22.053}, "sites": [["Nb", "2a", 0, 0, 0], ["Nb", "4e", 0, 0, 0.1502], ["Nb", "4e", 0, 0, 0.4256], ["Pd", "4e", 0, 0, 0.2862]], "relaxed_in": "r²SCAN", "starting_structure": "a calculated one from the Alexandria database"}, "values": {"unscreened_plasma_energy_of_free_electrons_eV": 5.18, "least_unscreened_plasma_energy_over_polarisations_eV": 3.75, "polarisation_of_plasmon_and_onset": "across c", "lowest_plasmon_eV": 10.74, "interband_onset_eV": null, "reflectance_percent": {"450 nm": 55, "550 nm": 58, "633 nm": 58, "650 nm": 58}, "permittivity_at_633_nm": {"ε1": -0.22, "ε2": 27}, "interband_ε2": {"0.5 eV": 103, "0.75 eV": 68, "1 eV": 51, "1.25 eV": 34, "1.5 eV": 25, "2 eV": 26, "3 eV": 23, "5 eV": 13}, "plasmonic_quality_−ε1/ε2_at_633_nm": 0.01, "colour_CIELAB": {"L*": 81, "a*": 0, "b*": 2, "C*": 2}, "sunlight_absorbed_by_an_opaque_piece_percent": 35, "daylight_through_a_10_nm_film_percent": 17, "width_of_hyperbolic_range_eV": 0.0, "absorption_of_a_small_sphere_in_water_um2_per_um3": {"400 to 700 nm": 11, "700 to 1350 nm": 4.3}, "mean_interband_ε2_from_800_to_2500_nm": 52}, "ground_state": {"method": "r²SCAN", "program": "dft", "energy_above_hull_meV_per_atom": 20, "magnetic_order": "none"}, "notes_on_the_results": {"notes": ["The free electrons' plasma energy is 5.18 eV (5.8 across c and 3.7 along c). The plasmon is given for light polarised across c, where the crystal conducts best. With the transitions between bands, the lowest plasmon lies at 10.74 eV, where that polarisation's ε₁ rises through zero and ε₂, with the free electrons' part, is 1.2.", "For light polarised across c, the ε₂ of the transitions between bands is already over 1 at 0.3 eV, the lowest energy that is looked at, so no onset is given. A clear window, in which it stays under 1 just above the plasmon, is looked for only where the plasmon lies under 5 eV.", "At 633 nm, by axis, ε is −1.7 + 26i across c and 2.6 + 27i along c. Depending on the polarisation, it reflects 59% across c and 57% along c, a contrast of 2 points.", "The absorption of a small sphere of it in water has no strong, clear peak between 0.5 and 5 eV, but rises to 39 μm² per μm³ by 5 eV. The sphere's plasmon needs ε₁ near −3.5 and a small ε₂.", "From 1.63 eV to 2.94 eV, ε₁ is negative for one polarisation and positive for another, and that is the widest of several such stretches. But to count as hyperbolic it has to be larger in size than ε₂ in both, and no such range is 0.05 eV wide. Within that stretch it comes nearest at 2.60 eV, where ε is −3.3 + 22i across c and 4.7 + 22i along c."]}, "run_times": {"this_property": ["r²SCAN single point with independent-particle optics (7 atoms, 484 k-points, 71 empty bands): 19 min on 4 vCPUs (AMD EPYC)."]}}